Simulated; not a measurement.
{"formula": "Mg2Pd5Pt4", "space_group": "P-1", "property": "Bader charges", "method": {"name": "r²SCAN, with Bader's analysis of the density", "program": "our DFT code", "known_error": "In our tests on over 100 crystals, our DFT code's and VASP's mean charges of an element differed by 0.01 e in the median, and by about 0.3 e at most, in perchlorates, where our DFT code's match a calculation with all the electrons."}, "notes": ["Sites are numbered by element in the order of the structure's list, and are given only where an element's atoms differ by 0.05 e or more.", "A Bader charge is not an oxidation state: in a salt it's usually smaller, and in an alloy it also counts how the atoms share the space.", "Our own script averages the atoms' charges, and gives any maximum of the density on a bond between two like atoms of a non-metal or metalloid to those atoms.", "Electrons between the atoms, as in an electride, count as an atom's unless the density has a maximum there.", "The values leave out spin–orbit coupling."], "structure": {"cell": {"a": 4.775, "b": 4.85, "c": 7.376, "alpha": 89.53, "beta": 83.91, "gamma": 80.12}, "sites": [["Mg", "2i", 0.4517, 0.0973, 0.1961], ["Pd", "1a", 0, 0, 0], ["Pd", "2i", 0.0942, 0.8157, 0.6298], ["Pd", "2i", 0.3611, 0.2784, 0.5529], ["Pt", "2i", 0.1805, 0.6396, 0.2665], ["Pt", "2i", 0.274, 0.4486, 0.9151]], "relaxed_in": "r²SCAN", "starting_structure": "a calculated one from the Alexandria database"}, "values": {"mean_charges_e": {"Mg": 1.63, "Pd": -0.24, "Pt": -0.51}, "charges_of_unlike_sites_e": {"Pd1": -0.35, "Pd2": -0.21, "Pd3": -0.22, "Pt1": -0.46, "Pt2": -0.56}, "mean_basin_volumes_Å3": {"Mg": 5.2, "Pd": 16.4, "Pt": 18.7}}, "ground_state": {"method": "r²SCAN", "program": "our DFT code", "energy_above_hull_meV_per_atom": 33, "magnetic_order": "none"}, "run_times": {"this_property": ["Our DFT code, r²SCAN single point with Bader charges (11 atoms, 540 k-points): 36 s on 16 vCPUs (AMD EPYC)."]}}